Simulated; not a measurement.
{"formula": "BeAlH5", "space_group": "C2/c", "property": "spin–orbit splittings at the band edges", "method": {"name": "r²SCAN with spin–orbit coupling", "program": "dft", "known_error": "In our tests on 11 semiconductors with no atom heavier than tellurium, r²SCAN's split-off energies were typically 5% under the measured ones (in Carrier and Wei, arXiv:cond-mat/0403409), while its gaps are usually too narrow, and its spin splittings have had only one test against measurement (Sakano et al., arXiv:1205.3005)."}, "notes": ["The bands, and so the gap, were made self-consistent with spin–orbit coupling, with no atom moved.", "The crystal has an inversion, which with time reversal keeps every level twofold, so no band's spins are split.", "Coordinates of k are in the reciprocal axes of the conventional cell.", "The remaining notes are on the crystal's structure and ground state.", "The gap in r²SCAN is typically 20 to 30% too narrow, by our tests."], "structure": {"cell": {"a": 5.994, "b": 7.075, "c": 6.263, "beta": 116.22}, "sites": [["Be", "4e", 0, 0.3322, 0.25], ["Al", "4a", 0, 0, 0], ["H", "4e", 0, 0.9091, 0.25], ["H", "8f", 0.0928, 0.2206, 0.1175], ["H", "8f", 0.1911, 0.4532, 0.4094]], "relaxed_in": "r²SCAN", "starting_structure": "a calculated one from the Alexandria database"}, "values": {"r²SCAN_gap_without_the_coupling_eV": 4.22, "r²SCAN_gap_with_the_coupling_eV": 4.22, "valence_top_at": "near k = (0.53, 0.01, −0.1)", "conduction_bottom_at": "Γ", "valence_spin_splitting_meV": 0, "valence_spin_splitting_coefficient_α_eV_Å": 0, "conduction_spin_splitting_meV": 0, "conduction_spin_splitting_coefficient_α_eV_Å": 0}, "ground_state": {"method": "r²SCAN", "program": "dft", "energy_above_hull_meV_per_atom": 14, "magnetic_order": "none"}, "notes_on_the_results": {"notes": ["Without the coupling, neither edge is a threefold level that lies clear of the other bands, so no split-off energy is given."]}, "run_times": {"this_property": ["r²SCAN+SOC single point with band energies (14 atoms, 100 k-points, with a search for the band edges over many further k-points): 7 s on 16 vCPUs (Intel Xeon)."]}}